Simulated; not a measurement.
{"material": "Mg₂Cu on GaN(10-10)", "family": "contacts to nitride semiconductors", "design": {"semiconductor": "GaN", "face": "(10-10)", "contact": "Mg2Cu"}, "name": "Mg₂Cu on GaN(10-10)", "semiconductor": "GaN", "semiconductor_face": "(10-10)", "contact": "Mg2Cu", "contact_structure": "relaxed from COD 1525235", "contact_space_group": "Fddd", "spin": "none, so any magnetic order is left out", "terminating_element": null, "segregated_element": null, "method": "Periodic cells of alternating semiconductor and contact, each with two interfaces and its own orientation of the contact, which takes the strain. The learned potential PET-MAD chose each cell's endings and arrangement. Our DFT code then relaxed all but the semiconductor's middle in r²SCAN (PAW, 480 eV). A barrier joins r²SCAN's Fermi level to the bulk's HSE06 band edges through the electrostatic potential in that middle, with spin–orbit coupling in the valence edge. It and the interface energy are means of the cell's two interfaces. The interface energy is against the bulk semiconductor and the strained contact, whose strain energy is the learned potential's, at the chemical potentials given, which are in the middle of any range that is left free, and against the pure element for any added atoms. That with no reservoir has each cell at the potentials that favour it least, of those that the two crystals allow. A relaxation has settled once its forces are under 0.12 eV/Å and the next step promises under 0.03 eV, or once they are under 0.35 eV/Å and two steps have gained under 0.03 eV.", "check_against_measurements": {"summary": "This method failed its comparison with measurements on such contacts. Against published electron barriers of 13 contacts on GaN and AlN, it was 1.16 eV off (root mean square), though studies of n-type and p-type layers differ by more than that among themselves. Within one study, the difference between two contacts was 1.00 eV off, which is worse than the 0.42 eV of predicting none. AlGaN₂, BN, most compounds and interface energies are unchecked. That comparison came before the search was made to favour stoichiometric faces, and a rerun of most of its cases was still worse than predicting none. The calculated gaps of GaN and AlN are 3.15 and 5.61 eV, against a measured 3.43 (Liu et al., MRS Proceedings) and 6.02 (Physical Review B 82, 075208, 2010). So these values are this method's, and aren't known to be a real contact's.", "properties": {}}, "notes": ["every interface is clean and at 0 K; the search lets the outer 3 to 4 Å of each crystal mix, which for a reactive metal can take up most or all of the contact, as that may be only 11 Å thick", "the search is short and can miss the lowest arrangement, and the barriers have no image lowering or band bending", "the k-mesh is shifted to leave out the zone's centre, so states at a band's very edge aren't sampled; a negative barrier means that the Fermi level lies in the band, and its size is rough", "VASP supplied the band edges' small steps from the k-mesh to the true extrema, and the spin–orbit shift", "in choosing the cells, any more or less N than a stoichiometric face has was priced at whichever end of the semiconductor's range of chemical potentials favours it least"], "caution": "Some of these results are doubtful; see the notes after them.", "electron_barrier_eV": 1.35, "hole_barrier_eV": 1.8, "hse06_band_gap_eV": 3.15, "interface_energy_J_per_m2": 0.73, "interface_energy_with_no_reservoir_J_per_m2": 0.79, "values_are": "means over the cells", "cells_without_a_result": 0, "barrier_standard_error_eV": 0.16, "barrier_standard_error_is": "from the 0.27 eV by which such a contact's cells usually scatter", "chemical_potentials_against_the_elements_eV": {"Ga": -0.65, "N": -0.65, "Mg": -0.07, "Cu": -0.15}, "cells": [{"contact_face": "(001)", "contact_strains_percent": [6.0, 0.2], "area_angstrom2": 49.7, "formula": "Cu13Ga46Mg28N47", "electron_barrier_eV": 1.58, "hole_barrier_eV": 1.57, "interface_energy_J_per_m2": 0.54, "rough_electron_barriers_at_the_semiconductors_upper_and_lower_faces_from_the_field_in_its_middle_eV": [1.72, 1.44], "k_mesh": [6, 4, 1], "largest_force_eV_per_angstrom": 0.035, "relaxation_settled": true, "thickest_mixed_layer_angstrom": 3.6, "contact_atoms": 41, "contact_atoms_over_3.6_angstrom_from_the_semiconductors": 19, "structure_from_the_learned_potential": {"lattice_angstrom": [[0.0, 5.194, 0.0], [-9.565, 0.0, 0.0], [-4.519, -0.633, 37.016]], "species": ["Mg", "Mg", "Cu", "Cu", "Cu", "Cu", "Ga", "Mg", "Cu", "Mg", "Mg", "Mg", "N", "N", "N", "Mg", "Mg", "Ga", "Ga", "N", "N", "N", "Ga", "Ga", "Ga", "N", "Ga", "N", "Ga", "N", "N", "N", "Ga", "Ga", "Ga", "N", "Ga", "N", "Ga", "N", "Ga", "N", "Ga", "N", "Ga", "N", "Ga", "N", "Ga", "N", "Ga", "N", "Ga", "N", "Ga", "N", "Ga", "N", "Ga", "N", "Ga", "N", "Ga", "N", "Ga", "N", "Ga", "N", "Ga", "N", "Ga", "N", "Ga", "N", "Ga", "N", "Ga", "N", "Ga", "N", "Ga", "N", "Ga", "N", "Ga", "Ga", "N", "Ga", "N", "N", "N", "Ga", "N", "N", "Ga", "Ga", "Ga", "N", "N", "Ga", "Ga", "Ga", "N", "Mg", "N", "Mg", "N", "Mg", "Mg", "Ga", "Mg", "Mg", "Cu", "Cu", "Cu", "Cu", "Mg", "Mg", "Mg", "Mg", "Mg", "Mg", "Mg", "Mg", "Cu", "Cu", "Cu", "Cu", "Mg", "Mg", "Mg", "Mg", "Mg", "Mg"], "cartesian_positions_angstrom": [[-7.59, 4.56, -14.865], [-2.75, 1.996, -14.782], [-0.429, 3.295, -14.249], [-5.024, 3.289, -14.07], [-2.728, 4.574, -14.022], [-7.679, 2.09, -14.11], [-0.499, 0.614, -13.624], [-5.251, 0.67, -13.454], [-7.907, 0.388, -12.468], [-3.238, 3.012, -11.845], [-6.444, 3.119, -11.788], [-9.473, 2.95, -11.767], [-1.583, 3.085, -10.405], [-4.806, 3.092, -10.353], [-7.976, 3.198, -10.217], [-1.571, 5.168, -10.136], [-4.807, 5.153, -10.043], [-7.966, 5.17, -10.049], [-3.181, 2.528, -9.213], [-3.175, 0.645, -9.191], [-9.514, 0.637, -9.171], [-6.441, 0.638, -9.141], [-6.368, 2.542, -9.169], [-0.022, 2.549, -9.166], [-3.183, 5.207, -7.392], [-3.186, 3.242, -7.402], [0.001, 5.201, -7.345], [-6.373, 3.237, -7.366], [-6.384, 5.197, -7.327], [-0.01, 3.24, -7.37], [-4.777, 0.638, -6.433], [-1.596, 0.639, -6.433], [-4.771, 2.593, -6.446], [-1.606, 2.594, -6.442], [-7.973, 2.588, -6.437], [-7.977, 0.636, -6.409], [-4.78, 0.002, -4.598], [-4.781, 3.238, -4.608], [-1.595, 0.002, -4.598], [-1.596, 3.239, -4.607], [-7.972, -0.002, -4.583], [-7.972, 3.238, -4.604], [-6.377, 2.599, -3.682], [-6.377, 0.642, -3.682], [-3.188, 2.599, -3.682], [-3.188, 0.642, -3.682], [0.0, 2.599, -3.682], [0.0, 0.642, -3.682], [-3.188, 0.002, -1.841], [-3.188, 3.239, -1.841], [0.0, 0.002, -1.841], [0.0, 3.239, -1.841], [-6.377, 0.002, -1.841], [-6.377, 3.239, -1.841], [-4.783, 2.599, -0.92], [-4.783, 0.642, -0.92], [-1.594, 2.599, -0.92], [-1.594, 0.642, -0.92], [-7.971, 2.599, -0.92], [-7.971, 0.642, -0.92], [-1.594, 0.002, 0.92], [-1.594, 3.239, 0.92], [-7.971, 0.002, 0.92], [-7.971, 3.239, 0.92], [-4.783, 0.002, 0.92], [-4.783, 3.239, 0.92], [-3.188, 2.599, 1.841], [-3.188, 0.642, 1.841], [0.0, 2.599, 1.841], [0.0, 0.642, 1.841], [-6.377, 2.599, 1.841], [-6.377, 0.642, 1.841], [0.0, 0.002, 3.682], [0.0, 3.239, 3.682], [-6.377, 0.002, 3.682], [-6.377, 3.239, 3.682], [-3.188, 0.002, 3.682], [-3.188, 3.239, 3.682], [-1.597, 2.599, 4.606], [-1.599, 0.642, 4.597], [-7.966, 2.598, 4.583], [-7.966, 0.646, 4.594], [-4.784, 2.598, 4.599], [-4.784, 0.642, 4.599], [-7.97, 5.208, 6.43], [-4.761, 5.201, 6.438], [-7.951, 3.25, 6.415], [-1.617, 5.204, 6.445], [-1.604, 3.244, 6.443], [-4.795, 3.244, 6.44], [-0.003, 0.664, 7.309], [-9.553, 2.617, 7.324], [-6.358, 0.644, 7.366], [-3.203, 0.645, 7.381], [-6.378, 2.63, 7.381], [-3.206, 2.604, 7.401], [-9.562, 5.212, 9.144], [-9.408, 3.287, 9.152], [-3.254, 3.246, 9.187], [-6.337, 5.199, 9.215], [-3.218, 5.146, 9.245], [-7.754, 2.646, 9.834], [-7.947, 0.707, 9.963], [-1.553, 2.576, 9.958], [-1.574, 0.556, 10.087], [-4.786, 2.547, 10.243], [-4.817, 0.454, 10.288], [-8.12, 0.251, 11.897], [-1.716, 0.179, 11.989], [-6.821, 2.965, 12.27], [-4.952, 0.128, 12.35], [-0.124, 2.802, 13.331], [-4.87, 2.808, 13.69], [-2.638, 3.94, 13.872], [-0.151, 0.196, 14.034], [-7.4, 1.485, 14.062], [-2.7, 1.358, 14.576], [-7.226, 4.134, 14.707], [-5.729, 1.446, 16.108], [-1.018, 4.019, 16.188], [-4.124, 3.994, 16.107], [-8.863, 1.404, 16.278], [-7.335, 3.984, 17.73], [-2.526, 1.415, 17.661], [-4.934, 0.11, 18.353], [-0.164, 2.717, 18.439], [-4.936, 2.703, 18.369], [-0.159, 0.099, 18.468], [-7.32, 1.387, 19.161], [-2.56, 4.017, 19.102], [-5.765, 3.998, 20.607], [-0.982, 1.421, 20.69], [-4.086, 1.391, 20.582], [-8.861, 3.995, 20.698]]}, "structure_relaxed_in_r2scan": {"lattice_angstrom": [[0.0, 5.194, 0.0], [-9.565, 0.0, 0.0], [-4.549, -0.658, 37.065]], "species": ["Mg", "Mg", "Cu", "Cu", "Cu", "Cu", "Ga", "Mg", "Cu", "Mg", "Mg", "Mg", "N", "N", "N", "Mg", "Mg", "Ga", "Ga", "N", "N", "N", "Ga", "Ga", "Ga", "N", "Ga", "N", "Ga", "N", "N", "N", "Ga", "Ga", "Ga", "N", "Ga", "N", "Ga", "N", "Ga", "N", "Ga", "N", "Ga", "N", "Ga", "N", "Ga", "N", "Ga", "N", "Ga", "N", "Ga", "N", "Ga", "N", "Ga", "N", "Ga", "N", "Ga", "N", "Ga", "N", "Ga", "N", "Ga", "N", "Ga", "N", "Ga", "N", "Ga", "N", "Ga", "N", "Ga", "N", "Ga", "N", "Ga", "N", "Ga", "Ga", "N", "Ga", "N", "N", "N", "Ga", "N", "N", "Ga", "Ga", "Ga", "N", "N", "Ga", "Ga", "Ga", "N", "Mg", "N", "Mg", "N", "Mg", "Mg", "Ga", "Mg", "Mg", "Cu", "Cu", "Cu", "Cu", "Mg", "Mg", "Mg", "Mg", "Mg", "Mg", "Mg", "Mg", "Cu", "Cu", "Cu", "Cu", "Mg", "Mg", "Mg", "Mg", "Mg", "Mg"], "cartesian_positions_angstrom": [[-7.575, 4.575, -14.893], [-2.729, 2.011, -14.776], [-0.391, 3.316, -14.249], [-5.021, 3.302, -14.072], [-2.724, 4.582, -14.054], [-7.622, 2.092, -14.154], [-0.461, 0.64, -13.659], [-5.251, 0.678, -13.46], [-7.89, 0.422, -12.468], [-3.263, 3.053, -11.832], [-6.448, 3.133, -11.784], [-9.484, 2.951, -11.757], [-1.59, 3.092, -10.4], [-4.813, 3.098, -10.336], [-7.982, 3.194, -10.209], [-1.566, 5.165, -10.112], [-4.82, 5.158, -10.03], [-7.967, 5.179, -10.076], [-3.188, 2.529, -9.216], [-3.177, 0.645, -9.188], [-9.512, 0.636, -9.163], [-6.45, 0.636, -9.127], [-6.377, 2.539, -9.168], [-0.019, 2.545, -9.166], [-3.185, 5.205, -7.39], [-3.188, 3.24, -7.398], [0.004, 5.198, -7.346], [-6.376, 3.235, -7.361], [-6.391, 5.193, -7.324], [-0.011, 3.238, -7.367], [-4.779, 0.638, -6.432], [-1.596, 0.64, -6.433], [-4.774, 2.591, -6.446], [-1.608, 2.592, -6.442], [-7.974, 2.586, -6.436], [-7.98, 0.637, -6.404], [-4.78, 0.002, -4.598], [-4.781, 3.238, -4.608], [-1.595, 0.002, -4.599], [-1.596, 3.239, -4.607], [-7.973, -0.001, -4.582], [-7.972, 3.238, -4.604], [-6.377, 2.599, -3.682], [-6.377, 0.642, -3.682], [-3.188, 2.599, -3.682], [-3.188, 0.642, -3.682], [0.0, 2.599, -3.682], [0.0, 0.642, -3.682], [-3.188, 0.002, -1.841], [-3.188, 3.239, -1.841], [0.0, 0.002, -1.841], [0.0, 3.239, -1.841], [-6.377, 0.002, -1.841], [-6.377, 3.239, -1.841], [-4.783, 2.599, -0.92], [-4.783, 0.642, -0.92], [-1.594, 2.599, -0.92], [-1.594, 0.642, -0.92], [-7.971, 2.599, -0.92], [-7.971, 0.642, -0.92], [-1.594, 0.002, 0.92], [-1.594, 3.239, 0.92], [-7.971, 0.002, 0.92], [-7.971, 3.239, 0.92], [-4.783, 0.002, 0.92], [-4.783, 3.239, 0.92], [-3.188, 2.599, 1.841], [-3.188, 0.642, 1.841], [0.0, 2.599, 1.841], [0.0, 0.642, 1.841], [-6.377, 2.599, 1.841], [-6.377, 0.642, 1.841], [0.0, 0.002, 3.682], [0.0, 3.239, 3.682], [-6.377, 0.002, 3.682], [-6.377, 3.239, 3.682], [-3.188, 0.002, 3.682], [-3.188, 3.239, 3.682], [-1.597, 2.598, 4.608], [-1.599, 0.643, 4.593], [-7.966, 2.596, 4.583], [-7.966, 0.644, 4.59], [-4.786, 2.595, 4.601], [-4.783, 0.641, 4.595], [-7.973, 5.201, 6.428], [-4.76, 5.192, 6.435], [-7.953, 3.246, 6.408], [-1.615, 5.204, 6.442], [-1.604, 3.245, 6.443], [-4.8, 3.236, 6.442], [-0.004, 0.665, 7.302], [-9.549, 2.615, 7.323], [-6.356, 0.627, 7.35], [-3.202, 0.644, 7.374], [-6.385, 2.617, 7.375], [-3.207, 2.6, 7.396], [-9.557, 5.213, 9.139], [-9.397, 3.287, 9.145], [-3.253, 3.243, 9.185], [-6.331, 5.282, 9.214], [-3.21, 5.15, 9.238], [-7.728, 2.655, 9.812], [-7.953, 0.709, 9.977], [-1.538, 2.567, 9.929], [-1.569, 0.555, 10.093], [-4.776, 2.552, 10.244], [-4.808, 0.467, 10.282], [-8.129, 0.232, 11.901], [-1.735, 0.144, 11.983], [-6.819, 2.97, 12.241], [-4.972, 0.121, 12.344], [-0.105, 2.788, 13.377], [-4.885, 2.808, 13.696], [-2.634, 3.939, 13.909], [-0.169, 0.18, 14.032], [-7.359, 1.483, 14.055], [-2.708, 1.364, 14.565], [-7.225, 4.13, 14.719], [-5.726, 1.451, 16.116], [-1.017, 4.016, 16.193], [-4.13, 3.996, 16.115], [-8.838, 1.414, 16.261], [-7.341, 3.988, 17.742], [-2.528, 1.416, 17.67], [-4.933, 0.109, 18.39], [-0.162, 2.715, 18.441], [-4.947, 2.708, 18.403], [-0.151, 0.107, 18.48], [-7.327, 1.38, 19.19], [-2.541, 4.024, 19.12], [-5.772, 3.999, 20.663], [-0.998, 1.423, 20.715], [-4.09, 1.387, 20.626], [-8.875, 3.988, 20.732]]}}, {"contact_face": "(001)", "contact_strains_percent": [6.9, -0.6], "area_angstrom2": 49.7, "formula": "Cu12Ga49Mg28N49", "electron_barrier_eV": 1.18, "hole_barrier_eV": 1.97, "interface_energy_J_per_m2": 0.71, "rough_electron_barriers_at_the_semiconductors_upper_and_lower_faces_from_the_field_in_its_middle_eV": [0.9, 1.46], "k_mesh": [6, 4, 1], "largest_force_eV_per_angstrom": 0.069, "relaxation_settled": true, "thickest_mixed_layer_angstrom": 3.9, "contact_atoms": 40, "contact_atoms_over_3.6_angstrom_from_the_semiconductors": 20, "structure_from_the_learned_potential": {"lattice_angstrom": [[0.0, 5.194, 0.0], [-9.565, 0.0, 0.0], [3.793, -0.749, 37.937]], "species": ["Mg", "Mg", "Cu", "Cu", "Cu", "Cu", "Mg", "Mg", "Mg", "Mg", "Mg", "Mg", "N", "Ga", "Ga", "N", "N", "Ga", "Ga", "N", "N", "Ga", "N", "N", "Ga", "Ga", "Ga", "Ga", "N", "Ga", "N", "N", "N", "N", "N", "Ga", "Ga", "Ga", "Ga", "N", "Ga", "N", "Ga", "N", "Ga", "N", "Ga", "N", "Ga", "N", "Ga", "N", "Ga", "N", "Ga", "N", "Ga", "N", "Ga", "N", "Ga", "N", "Ga", "N", "Ga", "N", "Ga", "N", "Ga", "N", "Ga", "N", "Ga", "N", "Ga", "N", "Ga", "N", "Ga", "N", "Ga", "N", "Ga", "N", "Ga", "N", "Ga", "Ga", "Ga", "N", "N", "N", "Ga", "N", "Ga", "N", "Ga", "N", "N", "Ga", "Ga", "N", "N", "Ga", "Ga", "Mg", "Mg", "N", "N", "N", "Mg", "Mg", "Mg", "Ga", "Mg", "Ga", "Cu", "Cu", "Cu", "Cu", "Mg", "Mg", "Mg", "Mg", "Mg", "Mg", "Mg", "Mg", "Cu", "Cu", "Cu", "Cu", "Mg", "Mg", "Mg", "Mg", "Mg", "Mg"], "cartesian_positions_angstrom": [[-4.046, 4.245, -15.459], [-8.534, 1.468, -15.356], [-1.595, 0.341, -14.933], [-3.901, 1.703, -14.743], [-8.467, 4.052, -14.584], [-6.275, 2.844, -14.518], [-1.462, 2.959, -14.318], [-6.286, 0.208, -13.371], [-3.003, 0.066, -12.722], [-0.057, 0.288, -12.704], [-8.043, 2.82, -12.148], [-4.727, 2.534, -12.08], [-4.821, 0.477, -12.027], [-1.55, 2.486, -11.766], [-4.808, 5.162, -10.185], [-7.963, 3.251, -10.14], [-4.776, 3.226, -10.134], [-1.592, 5.235, -10.096], [-7.985, 5.178, -10.091], [-1.584, 3.262, -10.004], [-6.393, 0.643, -9.235], [-6.36, 2.602, -9.237], [-3.213, 0.636, -9.203], [-9.557, 0.653, -9.166], [-3.237, 2.596, -9.171], [-9.518, 2.609, -9.161], [-6.378, 5.188, -7.374], [-3.197, 5.187, -7.358], [-6.378, 3.231, -7.375], [-9.564, 5.191, -7.32], [-3.192, 3.234, -7.338], [-9.556, 3.239, -7.332], [-4.791, 0.639, -6.448], [-1.602, 0.639, -6.437], [-7.962, 0.64, -6.436], [-4.792, 2.598, -6.437], [-1.596, 2.596, -6.432], [-7.956, 2.597, -6.431], [-4.784, 0.001, -4.601], [-4.785, 3.238, -4.6], [-1.596, -0.0, -4.593], [-1.594, 3.238, -4.597], [-7.968, 0.0, -4.594], [-7.969, 3.238, -4.597], [-6.377, 2.599, -3.682], [-6.377, 0.642, -3.682], [-3.188, 2.599, -3.682], [-3.188, 0.642, -3.682], [0.0, 2.599, -3.682], [0.0, 0.642, -3.682], [-3.188, 0.002, -1.841], [-3.188, 3.239, -1.841], [0.0, 0.002, -1.841], [0.0, 3.239, -1.841], [-6.377, 0.002, -1.841], [-6.377, 3.239, -1.841], [-4.783, 2.599, -0.92], [-4.783, 0.642, -0.92], [-1.594, 2.599, -0.92], [-1.594, 0.642, -0.92], [-7.971, 2.599, -0.92], [-7.971, 0.642, -0.92], [-1.594, 0.002, 0.92], [-1.594, 3.239, 0.92], [-7.971, 0.002, 0.92], [-7.971, 3.239, 0.92], [-4.783, 0.002, 0.92], [-4.783, 3.239, 0.92], [-3.188, 2.599, 1.841], [-3.188, 0.642, 1.841], [0.0, 2.599, 1.841], [0.0, 0.642, 1.841], [-6.377, 2.599, 1.841], [-6.377, 0.642, 1.841], [0.0, 0.002, 3.682], [0.0, 3.239, 3.682], [-6.377, 0.002, 3.682], [-6.377, 3.239, 3.682], [-3.188, 0.002, 3.682], [-3.188, 3.239, 3.682], [-1.59, 2.6, 4.586], [-1.594, 0.644, 4.606], [-7.97, 2.6, 4.592], [-7.97, 0.643, 4.614], [-4.786, 2.598, 4.584], [-4.786, 0.641, 4.616], [-1.583, 5.196, 6.436], [-7.975, 5.198, 6.448], [-4.79, 5.191, 6.451], [-1.585, 3.242, 6.419], [-4.796, 3.236, 6.422], [-7.968, 3.243, 6.43], [-3.181, 2.604, 7.295], [-3.186, 0.646, 7.375], [-6.391, 2.609, 7.343], [-9.562, 0.653, 7.386], [-9.559, 2.614, 7.377], [-6.385, 0.645, 7.42], [-3.233, 3.246, 9.121], [-3.142, 5.148, 9.18], [-0.013, 5.126, 9.186], [-9.548, 3.249, 9.161], [-6.339, 3.246, 9.211], [-6.412, 5.16, 9.238], [-4.758, 2.502, 9.836], [-1.601, 2.558, 10.067], [-7.985, 2.578, 10.14], [-4.779, 0.643, 10.284], [-1.6, 0.48, 10.301], [-7.96, 0.502, 10.433], [-0.076, 0.341, 11.803], [-3.201, 0.519, 11.83], [-6.365, 0.565, 11.905], [-2.183, 2.999, 12.681], [-4.862, 3.345, 13.566], [-0.013, 3.472, 13.972], [-7.394, 2.158, 13.995], [-4.854, 0.764, 14.172], [-2.431, 4.789, 14.275], [-0.137, 0.894, 14.34], [-7.265, 4.82, 14.807], [-2.518, 2.077, 15.204], [-4.032, 4.758, 16.526], [-8.775, 2.146, 16.508], [-0.96, 4.781, 16.581], [-5.735, 2.15, 16.407], [-7.243, 4.758, 17.967], [-2.483, 2.169, 18.185], [-4.863, 3.437, 18.712], [-0.099, 0.879, 18.749], [-2.496, 4.758, 18.841], [-7.224, 2.17, 18.715], [-4.894, 0.841, 19.454], [-0.047, 3.475, 19.416], [-3.297, 3.414, 21.055], [-8.121, 0.885, 20.886], [-6.348, 3.463, 20.94], [-1.663, 0.855, 21.055]]}, "structure_relaxed_in_r2scan": {"lattice_angstrom": [[0.0, 5.194, 0.0], [-9.565, 0.0, 0.0], [3.714, -0.746, 37.98]], "species": ["Mg", "Mg", "Cu", "Cu", "Cu", "Cu", "Mg", "Mg", "Mg", "Mg", "Mg", "Mg", "N", "Ga", "Ga", "N", "N", "Ga", "Ga", "N", "N", "Ga", "N", "N", "Ga", "Ga", "Ga", "Ga", "N", "Ga", "N", "N", "N", "N", "N", "Ga", "Ga", "Ga", "Ga", "N", "Ga", "N", "Ga", "N", "Ga", "N", "Ga", "N", "Ga", "N", "Ga", "N", "Ga", "N", "Ga", "N", "Ga", "N", "Ga", "N", "Ga", "N", "Ga", "N", "Ga", "N", "Ga", "N", "Ga", "N", "Ga", "N", "Ga", "N", "Ga", "N", "Ga", "N", "Ga", "N", "Ga", "N", "Ga", "N", "Ga", "N", "Ga", "Ga", "Ga", "N", "N", "N", "Ga", "N", "Ga", "N", "Ga", "N", "N", "Ga", "Ga", "N", "N", "Ga", "Ga", "Mg", "Mg", "N", "N", "N", "Mg", "Mg", "Mg", "Ga", "Mg", "Ga", "Cu", "Cu", "Cu", "Cu", "Mg", "Mg", "Mg", "Mg", "Mg", "Mg", "Mg", "Mg", "Cu", "Cu", "Cu", "Cu", "Mg", "Mg", "Mg", "Mg", "Mg", "Mg"], "cartesian_positions_angstrom": [[-3.976, 4.263, -15.504], [-8.515, 1.486, -15.399], [-1.559, 0.331, -14.96], [-3.849, 1.713, -14.77], [-8.441, 4.066, -14.627], [-6.227, 2.856, -14.549], [-1.415, 2.95, -14.276], [-6.227, 0.225, -13.403], [-2.989, 0.107, -12.728], [-0.042, 0.283, -12.695], [-8.034, 2.815, -12.155], [-4.73, 2.547, -12.06], [-4.803, 0.486, -12.011], [-1.541, 2.474, -11.727], [-4.812, 5.171, -10.174], [-7.967, 3.251, -10.138], [-4.782, 3.232, -10.121], [-1.604, 5.238, -10.104], [-7.999, 5.187, -10.119], [-1.595, 3.267, -9.988], [-6.406, 0.648, -9.231], [-6.368, 2.607, -9.233], [-3.218, 0.644, -9.191], [-9.567, 0.66, -9.164], [-3.248, 2.601, -9.16], [-9.517, 2.616, -9.158], [-6.388, 5.19, -7.379], [-3.2, 5.191, -7.356], [-6.382, 3.236, -7.367], [-9.567, 5.194, -7.327], [-3.198, 3.24, -7.326], [-9.558, 3.244, -7.325], [-4.798, 0.642, -6.447], [-1.604, 0.642, -6.433], [-7.967, 0.643, -6.433], [-4.798, 2.599, -6.434], [-1.599, 2.597, -6.432], [-7.959, 2.598, -6.429], [-4.786, 0.001, -4.604], [-4.785, 3.239, -4.594], [-1.596, -0.0, -4.596], [-1.594, 3.239, -4.593], [-7.969, 0.0, -4.596], [-7.969, 3.24, -4.592], [-6.377, 2.599, -3.682], [-6.377, 0.642, -3.682], [-3.188, 2.599, -3.682], [-3.188, 0.642, -3.682], [0.0, 2.599, -3.682], [0.0, 0.642, -3.682], [-3.188, 0.002, -1.841], [-3.188, 3.239, -1.841], [0.0, 0.002, -1.841], [0.0, 3.239, -1.841], [-6.377, 0.002, -1.841], [-6.377, 3.239, -1.841], [-4.783, 2.599, -0.92], [-4.783, 0.642, -0.92], [-1.594, 2.599, -0.92], [-1.594, 0.642, -0.92], [-7.971, 2.599, -0.92], [-7.971, 0.642, -0.92], [-1.594, 0.002, 0.92], [-1.594, 3.239, 0.92], [-7.971, 0.002, 0.92], [-7.971, 3.239, 0.92], [-4.783, 0.002, 0.92], [-4.783, 3.239, 0.92], [-3.188, 2.599, 1.841], [-3.188, 0.642, 1.841], [0.0, 2.599, 1.841], [0.0, 0.642, 1.841], [-6.377, 2.599, 1.841], [-6.377, 0.642, 1.841], [0.0, 0.002, 3.682], [0.0, 3.239, 3.682], [-6.377, 0.002, 3.682], [-6.377, 3.239, 3.682], [-3.188, 0.002, 3.682], [-3.188, 3.239, 3.682], [-1.591, 2.598, 4.588], [-1.593, 0.643, 4.605], [-7.97, 2.599, 4.595], [-7.969, 0.641, 4.612], [-4.787, 2.596, 4.584], [-4.786, 0.64, 4.615], [-1.585, 5.192, 6.437], [-7.974, 5.192, 6.448], [-4.792, 5.186, 6.452], [-1.587, 3.239, 6.42], [-4.798, 3.233, 6.417], [-7.966, 3.239, 6.432], [-3.186, 2.598, 7.299], [-3.188, 0.641, 7.366], [-6.386, 2.6, 7.35], [-9.561, 0.647, 7.376], [-9.561, 2.607, 7.377], [-6.386, 0.638, 7.415], [-3.241, 3.24, 9.114], [-3.15, 5.144, 9.176], [-0.011, 5.125, 9.183], [-9.549, 3.242, 9.158], [-6.332, 3.236, 9.209], [-6.409, 5.151, 9.242], [-4.756, 2.501, 9.878], [-1.609, 2.568, 10.075], [-7.983, 2.569, 10.129], [-4.78, 0.629, 10.274], [-1.601, 0.481, 10.279], [-7.965, 0.498, 10.417], [-0.092, 0.32, 11.798], [-3.202, 0.5, 11.829], [-6.38, 0.572, 11.906], [-2.161, 2.927, 12.673], [-4.844, 3.353, 13.555], [-0.031, 3.468, 13.992], [-7.37, 2.164, 14.017], [-4.858, 0.767, 14.175], [-2.411, 4.763, 14.26], [-0.168, 0.914, 14.305], [-7.284, 4.832, 14.8], [-2.524, 2.052, 15.183], [-4.003, 4.754, 16.531], [-8.773, 2.163, 16.494], [-0.938, 4.78, 16.584], [-5.724, 2.16, 16.401], [-7.235, 4.784, 17.94], [-2.472, 2.2, 18.154], [-4.876, 3.442, 18.72], [-0.072, 0.908, 18.736], [-2.477, 4.788, 18.846], [-7.2, 2.195, 18.712], [-4.881, 0.853, 19.449], [-0.024, 3.498, 19.414], [-3.299, 3.44, 21.079], [-8.11, 0.913, 20.909], [-6.364, 3.492, 20.965], [-1.663, 0.892, 21.066]]}}, {"contact_face": "(011)", "contact_strains_percent": [-0.6, -5.7], "area_angstrom2": 49.7, "formula": "Cu14Ga48Mg28N48", "electron_barrier_eV": 1.29, "hole_barrier_eV": 1.86, "interface_energy_J_per_m2": 0.93, "rough_electron_barriers_at_the_semiconductors_upper_and_lower_faces_from_the_field_in_its_middle_eV": [1.1, 1.48], "k_mesh": [6, 4, 1], "largest_force_eV_per_angstrom": 0.065, "relaxation_settled": true, "thickest_mixed_layer_angstrom": 2.2, "contact_atoms": 42, "contact_atoms_over_3.6_angstrom_from_the_semiconductors": 27, "structure_from_the_learned_potential": {"lattice_angstrom": [[0.0, 5.194, 0.0], [-9.565, 0.0, 0.0], [3.737, 1.062, 37.094]], "species": ["Mg", "Mg", "Cu", "Mg", "Cu", "Mg", "Mg", "Cu", "Cu", "Mg", "Mg", "Mg", "N", "Ga", "Ga", "Ga", "N", "N", "N", "N", "N", "Ga", "Ga", "Ga", "Ga", "Ga", "Ga", "N", "N", "N", "N", "N", "N", "Ga", "Ga", "Ga", "Ga", "N", "Ga", "N", "Ga", "N", "Ga", "N", "Ga", "N", "Ga", "N", "Ga", "N", "Ga", "N", "Ga", "N", "Ga", "N", "Ga", "N", "Ga", "N", "Ga", "N", "Ga", "N", "Ga", "N", "Ga", "N", "Ga", "N", "Ga", "N", "Ga", "N", "Ga", "N", "Ga", "N", "Ga", "N", "Ga", "N", "Ga", "N", "Ga", "Ga", "Ga", "N", "N", "N", "N", "Ga", "N", "Ga", "N", "Ga", "Ga", "N", "Ga", "Ga", "N", "N", "Ga", "Ga", "N", "Mg", "N", "N", "Mg", "Mg", "Mg", "Ga", "Cu", "Cu", "Mg", "Cu", "Mg", "Cu", "Mg", "Mg", "Mg", "Mg", "Cu", "Cu", "Mg", "Mg", "Mg", "Mg", "Cu", "Cu", "Mg", "Mg", "Mg", "Mg", "Cu", "Cu", "Mg", "Mg"], "cartesian_positions_angstrom": [[-5.343, 0.85, -14.777], [-0.539, 2.031, -14.639], [-1.215, 4.573, -14.441], [-3.395, 3.181, -14.335], [-6.058, 3.464, -14.256], [-8.131, 4.931, -13.947], [-3.078, 0.458, -12.748], [-5.854, 0.05, -12.422], [-0.492, 0.532, -12.399], [-7.914, 2.365, -12.115], [-1.423, 3.052, -11.98], [-4.933, 2.65, -11.926], [-7.969, 3.202, -10.189], [-7.98, 5.127, -10.162], [-4.806, 5.19, -10.119], [-1.561, 5.226, -10.09], [-4.792, 3.259, -10.027], [-1.59, 3.294, -10.005], [-3.194, 0.664, -9.224], [-6.412, 0.638, -9.208], [-9.524, 0.65, -9.191], [-9.545, 2.605, -9.2], [-6.401, 2.597, -9.186], [-3.186, 2.622, -9.182], [-3.19, 5.193, -7.361], [-6.387, 5.184, -7.35], [-9.554, 5.185, -7.342], [-9.551, 3.232, -7.35], [-6.391, 3.23, -7.348], [-3.191, 3.24, -7.334], [-1.592, 0.641, -6.449], [-4.788, 0.64, -6.45], [-7.97, 0.639, -6.427], [-1.59, 2.601, -6.439], [-4.786, 2.599, -6.436], [-7.972, 2.594, -6.422], [-4.783, 0.001, -4.601], [-4.785, 3.238, -4.598], [-1.594, 0.001, -4.6], [-1.592, 3.238, -4.599], [-7.97, -0.002, -4.59], [-7.971, 3.238, -4.591], [-6.377, 2.599, -3.682], [-6.377, 0.642, -3.682], [-3.188, 2.599, -3.682], [-3.188, 0.642, -3.682], [0.0, 2.599, -3.682], [0.0, 0.642, -3.682], [-3.188, 0.002, -1.841], [-3.188, 3.239, -1.841], [0.0, 0.002, -1.841], [0.0, 3.239, -1.841], [-6.377, 0.002, -1.841], [-6.377, 3.239, -1.841], [-4.783, 2.599, -0.92], [-4.783, 0.642, -0.92], [-1.594, 2.599, -0.92], [-1.594, 0.642, -0.92], [-7.971, 2.599, -0.92], [-7.971, 0.642, -0.92], [-1.594, 0.002, 0.92], [-1.594, 3.239, 0.92], [-7.971, 0.002, 0.92], [-7.971, 3.239, 0.92], [-4.783, 0.002, 0.92], [-4.783, 3.239, 0.92], [-3.188, 2.599, 1.841], [-3.188, 0.642, 1.841], [0.0, 2.599, 1.841], [0.0, 0.642, 1.841], [-6.377, 2.599, 1.841], [-6.377, 0.642, 1.841], [0.0, 0.002, 3.682], [0.0, 3.239, 3.682], [-6.377, 0.002, 3.682], [-6.377, 3.239, 3.682], [-3.188, 0.002, 3.682], [-3.188, 3.239, 3.682], [-1.59, 2.601, 4.593], [-1.593, 0.644, 4.605], [-7.975, 2.602, 4.604], [-7.973, 0.643, 4.608], [-4.781, 2.6, 4.586], [-4.784, 0.645, 4.599], [-4.791, 5.196, 6.424], [-1.58, 5.194, 6.432], [-7.976, 5.197, 6.438], [-4.777, 3.242, 6.422], [-1.582, 3.24, 6.435], [-7.987, 3.241, 6.455], [-3.187, 0.65, 7.344], [-3.179, 2.608, 7.323], [-6.381, 0.653, 7.36], [-6.375, 2.611, 7.345], [-9.562, 0.644, 7.388], [-0.01, 2.604, 7.402], [-3.195, 5.194, 9.141], [-6.316, 3.262, 9.148], [-6.374, 5.176, 9.169], [-9.555, 5.159, 9.193], [-3.172, 3.246, 9.178], [-0.079, 3.239, 9.247], [-4.772, 2.594, 10.041], [-1.635, 2.6, 10.166], [-4.767, 0.642, 10.214], [-7.938, 2.677, 10.208], [-1.598, 0.617, 10.234], [-7.972, 0.532, 10.327], [-3.059, 0.228, 11.794], [-6.401, 0.511, 11.796], [-9.568, 0.621, 11.789], [-4.91, 3.386, 12.422], [-2.575, 2.626, 12.756], [-7.255, 2.894, 13.141], [-0.265, 3.242, 13.729], [-1.268, 0.772, 14.151], [-5.021, 1.642, 14.291], [-5.834, 4.359, 14.455], [-8.12, 0.586, 14.515], [-3.271, 4.315, 14.705], [-7.493, 3.16, 16.057], [-2.698, 1.75, 16.165], [-0.129, 1.851, 16.348], [-4.894, 3.1, 16.548], [-0.789, 4.456, 16.521], [-5.604, 0.479, 16.827], [-8.226, 0.53, 18.178], [-3.322, 4.415, 18.235], [-8.878, 3.152, 18.424], [-4.054, 1.808, 18.562], [-6.277, 3.16, 18.827], [-1.462, 1.753, 18.816], [-5.684, 0.572, 20.325], [-0.95, 4.358, 20.226], [-7.878, 4.369, 20.518], [-3.113, 0.589, 20.623], [-8.558, 1.786, 20.841], [-3.805, 3.203, 20.904]]}, "structure_relaxed_in_r2scan": {"lattice_angstrom": [[0.0, 5.194, 0.0], [-9.565, 0.0, 0.0], [3.753, 1.117, 37.144]], "species": ["Mg", "Mg", "Cu", "Mg", "Cu", "Mg", "Mg", "Cu", "Cu", "Mg", "Mg", "Mg", "N", "Ga", "Ga", "Ga", "N", "N", "N", "N", "N", "Ga", "Ga", "Ga", "Ga", "Ga", "Ga", "N", "N", "N", "N", "N", "N", "Ga", "Ga", "Ga", "Ga", "N", "Ga", "N", "Ga", "N", "Ga", "N", "Ga", "N", "Ga", "N", "Ga", "N", "Ga", "N", "Ga", "N", "Ga", "N", "Ga", "N", "Ga", "N", "Ga", "N", "Ga", "N", "Ga", "N", "Ga", "N", "Ga", "N", "Ga", "N", "Ga", "N", "Ga", "N", "Ga", "N", "Ga", "N", "Ga", "N", "Ga", "N", "Ga", "Ga", "Ga", "N", "N", "N", "N", "Ga", "N", "Ga", "N", "Ga", "Ga", "N", "Ga", "Ga", "N", "N", "Ga", "Ga", "N", "Mg", "N", "N", "Mg", "Mg", "Mg", "Ga", "Cu", "Cu", "Mg", "Cu", "Mg", "Cu", "Mg", "Mg", "Mg", "Mg", "Cu", "Cu", "Mg", "Mg", "Mg", "Mg", "Cu", "Cu", "Mg", "Mg", "Mg", "Mg", "Cu", "Cu", "Mg", "Mg"], "cartesian_positions_angstrom": [[-5.333, 0.795, -14.78], [-0.503, 2.033, -14.664], [-1.213, 4.556, -14.44], [-3.398, 3.15, -14.347], [-6.075, 3.408, -14.3], [-8.126, 4.909, -13.954], [-3.094, 0.429, -12.725], [-5.898, 0.035, -12.401], [-0.488, 0.509, -12.389], [-7.921, 2.363, -12.076], [-1.448, 3.018, -11.98], [-4.932, 2.648, -11.939], [-7.966, 3.22, -10.172], [-7.976, 5.148, -10.168], [-4.807, 5.198, -10.126], [-1.555, 5.24, -10.1], [-4.794, 3.263, -10.033], [-1.584, 3.302, -10.006], [-3.192, 0.676, -9.226], [-6.407, 0.652, -9.201], [-9.523, 0.666, -9.181], [-9.541, 2.623, -9.193], [-6.399, 2.614, -9.184], [-3.185, 2.636, -9.183], [-3.188, 5.199, -7.366], [-6.386, 5.193, -7.352], [-9.554, 5.194, -7.342], [-9.55, 3.244, -7.339], [-6.389, 3.242, -7.339], [-3.19, 3.249, -7.331], [-1.594, 0.648, -6.448], [-4.784, 0.647, -6.45], [-7.968, 0.646, -6.424], [-1.59, 2.607, -6.439], [-4.786, 2.604, -6.437], [-7.971, 2.599, -6.42], [-4.783, 0.002, -4.603], [-4.784, 3.24, -4.596], [-1.595, 0.002, -4.602], [-1.593, 3.241, -4.596], [-7.97, -0.001, -4.59], [-7.971, 3.241, -4.586], [-6.377, 2.599, -3.682], [-6.377, 0.642, -3.682], [-3.188, 2.599, -3.682], [-3.188, 0.642, -3.682], [0.0, 2.599, -3.682], [0.0, 0.642, -3.682], [-3.188, 0.002, -1.841], [-3.188, 3.239, -1.841], [0.0, 0.002, -1.841], [0.0, 3.239, -1.841], [-6.377, 0.002, -1.841], [-6.377, 3.239, -1.841], [-4.783, 2.599, -0.92], [-4.783, 0.642, -0.92], [-1.594, 2.599, -0.92], [-1.594, 0.642, -0.92], [-7.971, 2.599, -0.92], [-7.971, 0.642, -0.92], [-1.594, 0.002, 0.92], [-1.594, 3.239, 0.92], [-7.971, 0.002, 0.92], [-7.971, 3.239, 0.92], [-4.783, 0.002, 0.92], [-4.783, 3.239, 0.92], [-3.188, 2.599, 1.841], [-3.188, 0.642, 1.841], [0.0, 2.599, 1.841], [0.0, 0.642, 1.841], [-6.377, 2.599, 1.841], [-6.377, 0.642, 1.841], [0.0, 0.002, 3.682], [0.0, 3.239, 3.682], [-6.377, 0.002, 3.682], [-6.377, 3.239, 3.682], [-3.188, 0.002, 3.682], [-3.188, 3.239, 3.682], [-1.592, 2.599, 4.595], [-1.593, 0.642, 4.605], [-7.977, 2.6, 4.604], [-7.974, 0.643, 4.604], [-4.782, 2.598, 4.585], [-4.784, 0.645, 4.597], [-4.797, 5.193, 6.425], [-1.592, 5.19, 6.436], [-7.986, 5.194, 6.437], [-4.785, 3.242, 6.416], [-1.594, 3.237, 6.433], [-8.0, 3.239, 6.45], [-3.196, 0.649, 7.344], [-3.192, 2.604, 7.328], [-6.39, 0.653, 7.347], [-6.385, 2.608, 7.338], [-9.572, 0.638, 7.382], [-0.024, 2.597, 7.404], [-3.215, 5.193, 9.149], [-6.339, 3.262, 9.132], [-6.391, 5.178, 9.16], [-9.572, 5.147, 9.193], [-3.197, 3.246, 9.168], [-0.098, 3.228, 9.244], [-4.801, 2.608, 10.054], [-1.663, 2.6, 10.174], [-4.789, 0.647, 10.198], [-7.95, 2.664, 10.185], [-1.612, 0.609, 10.219], [-7.984, 0.525, 10.301], [-3.035, 0.262, 11.812], [-6.403, 0.49, 11.786], [-9.568, 0.67, 11.778], [-4.818, 3.39, 12.415], [-2.482, 2.652, 12.718], [-7.196, 2.845, 13.122], [-0.177, 3.246, 13.743], [-1.236, 0.787, 14.162], [-4.972, 1.637, 14.29], [-5.815, 4.348, 14.439], [-8.073, 0.601, 14.522], [-3.242, 4.292, 14.703], [-7.459, 3.154, 16.076], [-2.676, 1.725, 16.188], [-0.096, 1.847, 16.375], [-4.864, 3.079, 16.575], [-0.76, 4.457, 16.535], [-5.578, 0.468, 16.808], [-8.182, 0.544, 18.202], [-3.28, 4.41, 18.231], [-8.871, 3.166, 18.447], [-4.05, 1.794, 18.58], [-6.262, 3.174, 18.851], [-1.444, 1.744, 18.827], [-5.666, 0.587, 20.36], [-0.92, 4.35, 20.264], [-7.852, 4.39, 20.542], [-3.083, 0.579, 20.658], [-8.534, 1.811, 20.868], [-3.775, 3.191, 20.901]]}}], "notes_on_the_results": {"notes": ["in all of its cells the two crystals have mixed, so the interface isn't abrupt: the barrier there is that of the mixed layer found, and not of the contact's own crystal and face, and the interface energy includes the heat of that reaction, as far as this thin cell and short search let it go", "the search could add or remove atoms at the chemical potentials given, as if from a reservoir, and the interface energy includes what that gained; had the two crystals been their only source, with pure elements left over, the same cells would give 0.79 J/m², or less if those elements reacted in turn"]}, "run_times": ["structure search with the learned potential PET-MAD, 3 runs (134 to 138 atoms): 670 to 973 s each on 16 vCPUs (AMD EPYC).", "r²SCAN relaxation in our DFT code, 3 runs (134 to 138 atoms): 256 to 264 s each on 16 vCPUs (Intel Xeon).", "r²SCAN single point in our DFT code (134 atoms): 1,955 s on 16 vCPUs (Intel Xeon).", "r²SCAN single point in our DFT code, 2 runs (138 atoms): 303 to 387 s each on 16 vCPUs (Intel Xeon)."]}